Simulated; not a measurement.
{"formula": "Co3Ir", "space_group": "I4/mmm", "property": "magnetocrystalline anisotropy and orbital moments", "method": {"name": "r²SCAN with spin–orbit coupling, in the projected form, by second variation, summed by tetrahedra", "program": "dft", "known_error": "On 20 ferromagnetic metals in our tests, given their measured structures and orders, it had the measured easy direction for 16 and the anisotropy constant within a factor of two for 10, but another order can reverse its sign. r²SCAN has no unique form for spins that can tilt. On 60 random magnets with small cells, in the DFT code but with smearing, older PAW data and coarser k-meshes, the spin–orbit part in its multicollinear form, which we trust less, differed from the projected form's by a median of 21%, and had the other sign for 6. In the projected form, second variation came within 10% of self-consistent runs for 56 of the 58 of those that had both."}, "notes": ["The anisotropy field is 2K/M, the magnetic hardness is √(K/μ₀M²), and the bound on the energy product is for a coercivity as large as that field.", "With so heavy an element, second variation can be a third off a self-consistent result.", "The anisotropy is for 0 K, and includes the dipolar energy. We haven't tested the orbital moments against measurements.", "An element's sites are numbered as they come in the structure.", "The remaining notes are on the crystal's structure and ground state.", "r²SCAN puts the magnetic metals Cr, Fe and Co too low in energy beside many of their compounds, so one that has been made can seem unstable, most of all where that element is among its competing phases.", "The magnetic orders were compared without spin–orbit coupling, which is strong on Ir, and can change which is lowest.", "r²SCAN can give a metal moments that are too large, or that the real one lacks, and can choose the wrong order."], "caution": "The crystal's structure or ground state is in some doubt; see the notes after the results.", "values": {"anisotropy_constant_MJ_per_m3": 11.5, "anisotropy_energy_meV_per_magnetic_atom": 1.1, "easy_axis": "c", "direction_is_clear_of_the_k_point_error": true, "anisotropy_field_T": 17, "magnetic_hardness_parameter": 2.29, "bound_on_the_energy_product_kJ_per_m3": 547, "spin_magnetisation_T": 1.66, "orbital_moments_μB": {"spins along c": {"Co1": 0.092, "Co2": 0.084, "Ir": 0.141}, "spins along a": {"Co1": 0.085, "Co2": 0.094, "Ir": 0.146}}}, "structure": {"cell": {"a": 3.649, "c": 7.231}, "sites": [["Co", "2a", 0, 0, 0], ["Co", "4d", 0, 0.5, 0.25], ["Ir", "2b", 0, 0, 0.5]], "relaxed_in": "r²SCAN", "starting_structure": "a calculated one from the Alexandria database"}, "ground_state": {"method": "r²SCAN", "program": "dft", "energy_above_hull_meV_per_atom": 27, "magnetic_order": "ferromagnetic"}, "notes_on_the_results": {"notes": ["Spin–orbit coupling is added to the collinear state by second variation. In r²SCAN the spin moments within atomic spheres are Co1 2.06, Co2 2.10, Ir 0.88 μB. The magnetic atoms are taken to be those of Co1 and Co2.", "The easy axis is c. Spins at right angles to it, along a, cost 1.15 meV per magnetic atom more, so K = 11.46 MJ/m³, to within about 0.28 from the k-points and how they are summed.", "In meV per magnetic atom, the energy along a less that along c is made of +1.17 from spin–orbit coupling in second variation with smearing, −0.02 from removing the smearing and +0.00 from the dipolar fields between the atoms (without a sample's shape). Half the change in each element's spin–orbit energy is Co −0.23, Ir +1.34. That splits what two elements cause together equally between them, and would add up to the first part if second order were exact.", "Orbital moments are means over a site's atoms, projected on orthogonalised (Löwdin) atomic orbitals, in second variation, and positive where parallel to the atom's spin.", "The dipolar part is summed over the spin density of the run without spin–orbit coupling. It leaves out each atom's field on itself, taking an atom to be all the points that lie nearest to it.", "In its projected form, r²SCAN sees the spin density only along the direction that is being tested, so a tilt of the spins away from that direction has no exchange field.", "The finest k-mesh has 6,912 points. The directions' energies are summed on it by tetrahedra, which have no smearing but converge more slowly with the k-mesh. The density, the spin and orbital moments and the elements' shares have a Gaussian smearing of 0.1 eV. The PAW data and the cutoff, of 627 eV, are the defaults of the DFT code.", "The remaining notes are on the crystal's structure and ground state.", "Another structure of this formula, one built by analogy with a form of Mn₃Ir, in space group P6_3/mmc, lies 11 meV per atom below the crystal."]}, "run_times": {"this_property": ["r²SCAN single point (4 atoms, 864 k-points, spin-polarised): 17 s on 4 vCPUs (Intel Xeon).", "NumPy and SciPy, dipolar sum over the spin density: 2 s on 4 vCPUs (Intel Xeon).", "r²SCAN single point with force-theorem magnetic anisotropy, continued from the converged state (4 atoms, 864 k-points, 6,912-point k-mesh for the non-self-consistent bands, spin-polarised): 1.8 min on 4 vCPUs (Intel Xeon).", "Together these used 8.5 vCPU-minutes."]}}